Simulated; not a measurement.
{"formula": "CsK2Fe3(P2O7)2Cl", "space_group": "P-1", "property": "a calculation that gave no result", "of": {"calculation": "magnetocrystalline anisotropy", "settings": {"functional": "r2SCAN", "self-consistent": false}}, "method": {"name": "magnetocrystalline anisotropy, for the crystal as relaxed in r²SCAN+U (U = 2.5 eV on Fe)", "program": "dft"}, "notes": ["The remaining notes are on the crystal's structure and ground state.", "In our tests on oxides, the gap in r²SCAN with a U missed measured ones by 0.5 eV on average, and was about as often too wide as too narrow.", "r²SCAN+U can choose the wrong magnetic order, or give one to a crystal that really has none."], "structure": {"cell": {"a": 5.331, "b": 7.61, "c": 9.647, "alpha": 79.94, "beta": 76.11, "gamma": 89.6}, "sites": [["Cs", "1a", 0, 0, 0], ["K", "2i", 0.1472, 0.5907, 0.6699], ["Fe", "1e", 0.5, 0.5, 0], ["Fe", "2i", 0.1714, 0.1093, 0.588], ["P", "2i", 0.3671, 0.7107, 0.2988], ["P", "2i", 0.4152, 0.0936, 0.2513], ["O", "2i", 0.0844, 0.6986, 0.3836], ["O", "2i", 0.1713, 0.0866, 0.3763], ["O", "2i", 0.3397, 0.9089, 0.6925], ["O", "2i", 0.4067, 0.9054, 0.1931], ["O", "2i", 0.4192, 0.2315, 0.1203], ["O", "2i", 0.425, 0.5752, 0.2], ["O", "2i", 0.4513, 0.2916, 0.6017], ["Cl", "1c", 0, 0.5, 0]], "relaxed_in": "r²SCAN+U (U = 2.5 eV on Fe)", "starting_structure": "a measured one from the Crystallography Open Database"}, "ground_state": {"method": "r²SCAN+U", "program": "dft", "energy_above_hull_meV_per_atom": 0, "magnetic_order": "antiferromagnetic"}, "notes_on_the_results": {"notes": ["The anisotropy is not settled, since the spins' response to spin–orbit coupling comes out unstable. An unstable response may be the method's fault, or the calculated collinear order may be no minimum."]}, "run_times": {"this_calculation": ["r²SCAN single point with force-theorem magnetic anisotropy, stopped by an error, 3 runs (50 atoms, 12 k-points, spin-polarised): 2.8 to 9.2 min each on 16 vCPUs (AMD EPYC), summing to 20 min."]}}